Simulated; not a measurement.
{"formula": "InSb", "space_group": "F-43m", "property": "barrier to an ion's migration", "of": {"ion": "In", "charge": 3, "mechanism": "interstitial", "path": "the easiest"}, "method": {"name": "r²SCAN+rVV10 in a supercell, on paths from nudged elastic bands in the learned potential PET-MAD", "program": "The DFT code, with UPET 0.3.1 and ASE 3.30 for the paths", "known_error": "For insulators' own interstitials we have compared only four barriers with measurements, and plain r²SCAN was 0.2 to 0.4 eV too low for F in three fluorites, and 0.06 for Ag in AgBr."}, "notes": ["The barrier is the least energy, above the lowest form of one isolated interstitial, at which the hops that were found join into an endless path. The energy to make the interstitial, its binding to other defects, and zero-point motion are left out.", "The potential's own values, the hops' lengths and the size corrections come from structures that the learned potential PET-MAD relaxed and DFT didn't. The potential was trained on r²SCAN, and has no notion of charge.", "Each energy has its own size correction, for the strain between the defect and its periodic copies, which the potential finds in a cell of 324 atoms.", "The search follows a limited number of forms and hops, and can miss a lower path.", "Fixed settings of the search for hops, unless a run says otherwise: BFGS relaxes the defect's forms to 0.015 eV/Å or for 150 steps, whichever comes first. A band starts with 5 to 9 images between its ends, and has springs of 1 eV/Å² and the improved tangent. FIRE moves it to 0.3 eV/Å or for 25 steps, and then, with its top image climbing and looser limits for the others, to 0.04 eV/Å or for 80 steps. A band that passes a resting place is split there. A top image that hasn't settled is then moved on its own, by BFGS. A hop is given up if its ends relax to other places, if over 0.12 eV/Å is left on its top image, or if an atom jumps over 2.2 Å between images. In a larger cell BFGS relaxes each form and saddle to 0.01 eV/Å or for 110 steps, with a saddle kept from moving along its band. Any band still running 120 minutes into the search is stopped, and so is any relaxation at 180 minutes.", "Fixed settings of DFT's correction of a hop: it takes up to 10 quasi-Newton steps, which start from the potential's force constants and move no atom over 0.2 Å. They end once the next is predicted to change the energy by under 0.02 eV, or 0.06 after the last that is allowed, and that change is added. A saddle whose first forces reach 0.15 eV/Å (rms) is also tested by a step off it.", "The values leave out spin–orbit coupling.", "The remaining notes are on the crystal's structure and ground state.", "With spin–orbit coupling a gap in r²SCAN+rVV10 is usually too narrow, so it needn't be nearer the real one than the gap without."], "caution": "The crystal's structure or ground state is in some doubt; see the notes after the results.", "values": {"barrier_eV": 0.65, "path_crosses_the_crystal": "in all three directions", "hops_calculated_in_DFT": [{"between": "form A and form B", "length_Å": 2.81, "direction": "along ⟨111⟩", "saddle_above_the_lowest_form_eV": 0.65}], "energy_above_the_lowest_form_eV": {"form A": 0.0, "form B": 0.26}, "neighbours_of_the_moving_ion": {"at_the_limiting_saddle": "3 Sb at 2.85 Å and 3 In at 3.02 Å", "nearest_other_atom_there": "In at 4.04 Å", "nearest_Sb_there_had_they_not_moved": "2.72 Å"}, "size_correction_in_the_barrier_eV": 0.01, "by_the_learned_potential_alone": {"barrier_eV": 0.84, "energies_along_the_limiting_hop_without_size_correction_eV": [0.0, 0.15, 0.61, 0.83, 0.61, 0.15, 0.05], "limiting_hop_bows_by_Å": 0.0}}, "structure": {"cell": {"a": 6.522}, "sites": [["In", "4a", 0, 0, 0], ["Sb", "4c", 0.25, 0.25, 0.25]], "relaxed_in": "r²SCAN+rVV10", "starting_structure": "a measured one from the Crystallography Open Database"}, "ground_state": {"method": "r²SCAN+rVV10", "program": "dft", "energy_above_hull_meV_per_atom": 0, "magnetic_order": "none"}, "notes_on_the_results": {"notes": ["The supercell has 54 atoms and repeats every 13.8 Å, with the crystal's lattice held. The interstitial is made by adding In³⁺, against a uniform background charge, so no polaron goes with it. The crystal's gap is too narrow to tell whether the interstitial keeps that charge, or passes some of it to the bands.", "As the potential relaxes it, without DFT, the interstitial can rest in several forms. Form A is at (0.00, 0.00, 0.50), with 4 Sb at 2.94 Å and 6 In at 3.35 Å. Form B, which is 0.07 eV higher, is at (0.25, 0.25, 0.75), with 4 In at 3.01 Å and 6 Sb at 3.28 to 3.32 Å.", "For the other form, DFT's energy is that of a structure which the potential relaxed and DFT didn't, since DFT's forces on it were already small.", "On the potential's interstitial and saddle, r²SCAN+rVV10 found forces of 0.15 eV/Å (rms). Relaxing them in r²SCAN+rVV10 moved atoms by up to 0.07 Å. That took 1 step for the interstitial and 1 step for the saddle.", "In the supercell the potential has 0.83 eV for the saddle that limits its own easiest path, and on the same structures, with no atom moved, a second potential, PET-OMat, has 0.76 eV.", "The remaining notes are on the crystal's structure and ground state.", "In r²SCAN+rVV10, a gap as narrow as this crystal's is often half the real one, or less."]}, "run_times": {"this_property": ["The learned potential PET-MAD, relaxations and nudged elastic bands for an interstitial's hops (55 atoms, at least 2 paths, minima and saddles relaxed again with 325 atoms): 57 s on 16 vCPUs (Intel Xeon).", "The learned potential PET-MAD, finite-difference Hessian to precondition DFT's steps, 3 runs (55 atoms): 29 to 31 s each on 4 vCPUs (Intel Xeon), summing to 91 s.", "r²SCAN+rVV10 single point, 5 runs (55 atoms, 4 k-points, charged cell): 45 s to 1.9 min each on 16 vCPUs, summing to 5.8 min.", "Together these used 1.9 vCPU-hours."]}}